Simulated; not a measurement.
{"formula": "NiPt", "space_group": "Cm", "property": "orbital make-up of the electronic states", "method": {"name": "r²SCAN, with Löwdin's projections of the states", "program": "our DFT code", "known_error": "In our tests on 61 crystals, our DFT code and VASP agreed within 0.05 eV on a centre and 1 point on a share nine times in ten, but another choice of orbitals often changes a share by 10 to 60% of itself, and typically moves a centre by 0.1 eV, or by 0.3 for an early metal's d and 0.7 for a metal's p."}, "notes": ["Our DFT code projects the states on free atoms' orbitals, made orthogonal by Löwdin's method, and our own script averages over energy, so counts and shares are approximate.", "A shell's centre is the mean energy of the middle 80% of its filled states, over all its element's atoms, and its marks are the means around their 10% and 90% points. Its count includes its share of the bonds, so a formally empty shell has one too.", "Energies are from the Fermi level, and states are counted down to −12 eV. A shell may have gaps between its marks, so its centre is a mean and needn't be a level. Weight in a distant band can pull a mark far out, and the centre too.", "Densities of states are of both spins, and are converged to about 5%, except beside narrow peaks and in dips. Those at the Fermi level are averaged over about 0.1 eV, so beside a steep edge they take in its tail.", "The rest of the states lies in shells that aren't named, such as most elements' outer s, or in no orbital, as between the atoms. Most metals' empty p shells aren't projected on, so their neighbours' counts and shares take in part of that weight.", "These states are calculated without spin–orbit coupling, which would split Pt 5d.", "The remaining notes are on the crystal's structure and ground state.", "r²SCAN can give a metal moments that are too large, or that the real one lacks, and can choose the wrong order."], "caution": "The crystal's structure or ground state is in some doubt; see the notes after the results.", "structure": {"cell": {"a": 8.807, "b": 2.705, "c": 7.324, "beta": 114.31}, "sites": [["Ni", "2a", 0, 0, 0], ["Ni", "2a", 0.0038, 0, 0.4948], ["Ni", "2a", 0.3452, 0, 0.1724], ["Pt", "2a", 0.344, 0, 0.6644], ["Pt", "2a", 0.6618, 0, 0.3167], ["Pt", "2a", 0.6761, 0, 0.8504]], "relaxed_in": "r²SCAN", "starting_structure": "a calculated one from the Alexandria database"}, "values": {"filled_shells": {"Ni 3d": {"electrons_per_atom": 8.7, "centre_eV": -2.22, "lower_mark_eV": -4.4, "upper_mark_eV": -0.7}, "Pt 5d": {"electrons_per_atom": 9.0, "centre_eV": -3.67, "lower_mark_eV": -6.1, "upper_mark_eV": -0.9}}, "states_at_the_fermi_level_per_eV_per_atom": 0.75, "mean_states_per_eV_per_atom_in_ranges_from_the_fermi_level": {"−1.5 to 0 eV": 1.52, "−0.3 to 0 eV": 0.88, "0 to 0.3 eV": 0.77, "0 to 1.5 eV": 0.64}, "shares_at_the_fermi_level_percent": {"Ni 3d": 55, "Pt 5d": 35, "the rest": 11}, "states_at_the_fermi_level_per_eV_per_atom_of_its_element": {"Ni 3d": 0.82, "Pt 5d": 0.52}}, "ground_state": {"method": "r²SCAN", "program": "our DFT code", "energy_above_hull_meV_per_atom": 39, "magnetic_order": "ferromagnetic"}, "notes_on_the_results": {"notes": ["Within 1.5 eV of the Fermi level the density of states, per eV and atom and averaged over about 0.1 eV, is highest (2.07) at −1.05 eV. Within 1.5 eV of the Fermi level it is lowest (0.28) at the upper end of that range.", "The remaining notes are on the crystal's structure and ground state.", "The crystal's relaxation moved far from the starting structure.", "The crystal lies 39 meV per atom above another structure of this formula, one from the Materials Project in space group P4/mmm."]}, "run_times": {"this_property": ["Our DFT code, r²SCAN single point with density of states (6 atoms, 14×14×14 k-mesh, 25×25×25 k-mesh for the density of states, spin-polarised): 8.7 min on 16 vCPUs (AMD EPYC)."]}}